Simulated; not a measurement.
{"formula": "Ca2AuZn", "space_group": "Amm2", "property": "optical response and colour of a metal", "method": {"name": "r²SCAN", "program": "dft", "known_error": "In our tests on 21 metals, its reflectance near 633 nm missed the measured one by 4 percentage points in the median, but by 19 to 28 in copper, TiN and AuAl₂, and in an earlier test by 38 in VN."}, "notes": ["The spectrum is that of independent particles, without local fields or spin–orbit coupling. The free electrons' damping isn't calculated, but taken as 0.1 eV. The transitions between bands are smeared by 0.1 eV, and their lifetimes, which would smooth peaks and dips, are left out.", "A reflectance is a flat surface's at normal incidence, and the colour is that of its mirror reflection in daylight. They and ε are means over polarisations. The film is free-standing and has that mean ε, and the sunlight is AM1.5G. The sphere is far smaller than the wavelength, and a value for a range is a mean over photon energy.", "r²SCAN puts the filled d bands of Au too high, so any transitions from them begin too low, in a true metal by some tenths of an eV.", "The lowest plasmon is taken as the first energy at which ε₁ rises through zero with an ε₂ under 2, or under 5 if that zero is sharp. The strongest peak of energy loss can lie far higher."], "structure": {"cell": {"a": 4.409, "b": 4.196, "c": 11.094}, "sites": [["Ca", "2a", 0, 0, 0], ["Ca", "2b", 0.5, 0, 0.2879], ["Au", "2a", 0, 0, 0.7123], ["Zn", "2b", 0.5, 0, 0.5788]], "relaxed_in": "r²SCAN", "starting_structure": "a calculated one from the Alexandria database"}, "values": {"unscreened_plasma_energy_of_free_electrons_eV": 4.57, "least_unscreened_plasma_energy_over_polarisations_eV": 3.62, "polarisation_of_plasmon_and_onset": "along a", "lowest_plasmon_eV": 4.11, "interband_onset_eV": null, "width_of_clear_window_above_plasmon_eV": 0.0, "reflectance_percent": {"450 nm": 52, "550 nm": 65, "633 nm": 74, "650 nm": 74}, "permittivity_at_633_nm": {"ε1": -11, "ε2": 7.2}, "interband_ε2": {"0.5 eV": 78, "0.75 eV": 43, "1 eV": 25, "1.25 eV": 18, "1.5 eV": 15, "2 eV": 6.5, "3 eV": 4.8, "5 eV": 3.9}, "plasmonic_quality_−ε1/ε2_at_633_nm": 1.5, "colour_CIELAB": {"L*": 85, "a*": 4, "b*": 12, "C*": 13}, "sunlight_absorbed_by_an_opaque_piece_percent": 30, "daylight_through_a_10_nm_film_percent": 51, "width_of_hyperbolic_range_eV": 0.0, "absorption_of_a_small_sphere_in_water_um2_per_um3": {"400 to 700 nm": 40, "700 to 1350 nm": 4.8}, "mean_interband_ε2_from_800_to_2500_nm": 32}, "ground_state": {"method": "r²SCAN", "program": "dft", "energy_above_hull_meV_per_atom": 21, "magnetic_order": "none"}, "notes_on_the_results": {"notes": ["The free electrons' plasma energy is 4.57 eV (5.5 along a, 4.4 along b and 3.6 along c). The plasmon is given for light polarised along a, where the crystal conducts best. With the transitions between bands, the lowest plasmon lies at 4.11 eV, where that polarisation's ε₁ rises through zero and ε₂, with the free electrons' part, is 1.8. By axis, the lowest plasmons are: 4.11 eV along a, 3.83 eV along b and none under 8 eV (a zero at 4.34 eV is too damped) along c.", "Up to 8 eV, the mean ε₂ of the transitions between bands has a local peak of 4.6 at 5.6 eV. For light polarised along a, the ε₂ of the transitions between bands is already over 1 at 0.3 eV, the lowest energy that is looked at, so no onset is given. It is over 1 at the plasmon, so no clear window, in which it would stay under 1, opens there.", "At 633 nm, depending on the polarisation, it reflects 77% along a, 68% along b and 76% along c, a contrast of 8 points by the unrounded values.", "Between 0.5 and 5 eV, a small sphere of it in water absorbs with its most prominent peak at 3.67 eV, where its cross-section for each volume is 121 μm² per μm³ and ε is −2.7 + 2.2i for the polarisation that absorbs most. The sphere's plasmon needs ε₁ near −3.5 and a small ε₂.", "From 5.50 eV to 6.14 eV, ε₁ is negative for one polarisation and positive for another, and that is the widest of several such stretches. But to count as hyperbolic it has to be larger in size than ε₂ in both, and no such range is 0.05 eV wide. Within that stretch it comes nearest at 5.92 eV, where ε is −0.49 + 3.7i along a, 0.64 + 4.0i along b and −0.73 + 4.6i along c."]}, "run_times": {"this_property": ["r²SCAN single point with independent-particle optics (4 atoms, 576 k-points, 39 empty bands): 9.5 min on 4 vCPUs (AMD EPYC)."]}}